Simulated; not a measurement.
{"formula": "C18H10Cd2N4O12", "space_group": "C2/m", "property": "band gap under pressure", "method": {"name": "r²SCAN+rVV10, from cells of slightly less and more volume with the shape and atoms relaxed, at 0 K", "program": "dft", "known_error": "In our tests of r²SCAN on nine mostly stiff crystals without moments, the gap's dE/d ln V was on average 1.0 eV from the measured one and its dE/dP 7 meV per GPa, though a soft crystal's error per GPa can be many times that."}, "notes": ["Its molecules, chains or layers are only weakly bound to one another, so the modulus, and any slope per GPa, is rough.", "The remaining notes are on the crystal's structure and ground state.", "The gap in r²SCAN+rVV10 is typically 20 to 30% too narrow, by our tests."], "caution": "Some of these results are doubtful; see the notes after them.", "structure": {"cell": {"a": 11.062, "b": 7.627, "c": 11.834, "beta": 107.58}, "sites": [["Cd", "4i", 0.0698, 0, 0.2846], ["C", "4i", 0.0689, 0, 0.0059], ["C", "4i", 0.2255, 0, 0.9169], ["C", "4i", 0.2738, 0, 0.1253], ["C", "4i", 0.3167, 0, 0.0268], ["C", "4i", 0.3516, 0, 0.4902], ["C", "8j", 0.0844, 0.4045, 0.3081], ["C", "8j", 0.1171, 0.3471, 0.4315], ["O", "4i", 0.1182, 0, 0.6562], ["O", "4i", 0.3076, 0, 0.3803], ["O", "8j", 0.0593, 0.3022, 0.2222], ["O", "8j", 0.1167, 0.1898, 0.4596], ["N", "4i", 0.1017, 0, 0.9064], ["N", "4i", 0.1505, 0, 0.1152], ["H", "4i", 0.2493, 0, 0.8346], ["H", "4i", 0.3375, 0, 0.2149], ["H", "4i", 0.4171, 0, 0.0369], ["H", "8j", 0.1161, 0.0984, 0.6026]], "relaxed_in": "r²SCAN+rVV10", "starting_structure": "a measured one from the Crystallography Open Database"}, "values": {"gap_slope_with_pressure_meV_per_GPa": -70.1, "gap_slope_with_log_volume_eV": 2.05, "least_direct_gap_slope_with_log_volume_eV": 1.91, "hydrostatic_bulk_modulus_GPa": 29.2}, "ground_state": {"method": "r²SCAN+rVV10", "program": "dft", "energy_above_hull_meV_per_atom": 261, "band_gap_eV": 1.99, "magnetic_order": "none"}, "notes_on_the_results": {"notes": ["With 2% less and more volume (steps of 0.02 in ln V), and the shape and atoms relaxed, the pressure changes by +0.64 and −0.53 GPa, which is a bulk modulus of 29.2 GPa. Each 1% of volume changes a by 0.68%, b by 0.18% and c by 0.14%, and the angles too.", "The r²SCAN+rVV10 gap changes by −43 meV when squeezed and by +39 meV when stretched, so dE/d ln V is 2.05 eV and dE/dP is −70.1 meV per GPa.", "The least direct gap changes by −39 meV when squeezed and by +37 meV when stretched, so its dE/d ln V is 1.91 eV and its dE/dP is −65.4 meV per GPa.", "In this method a strain lowers the structure's energy, so it is mechanically unstable, and these results are for it with its symmetry kept."]}, "run_times": {"this_property": ["r²SCAN+rVV10 relaxation in a fixed cell, 7 runs (46 atoms, 96 k-points): from 26 s (1 step) to 1.8 min (8 steps) on 16 vCPUs (Intel Xeon), summing to 7.8 min.", "r²SCAN+rVV10 single point with band energies, 3 runs (46 atoms, 24 k-points, bands at 45 k-points): 20 to 38 s each on 16 vCPUs (Intel Xeon), summing to 81 s.", "Together these used 2.4 vCPU-hours."]}}